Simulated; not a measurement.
{"formula": "Ag3UBr2F6", "space_group": "C2/m", "property": "band gap", "method": {"name": "HSE06, without phonons or spin–orbit coupling", "program": "dft", "known_error": "We have no test on such magnets, and in our tests on four magnetic dioxides of actinides HSE06 missed the measured gap by 0.3 eV on average."}, "notes": ["Spin–orbit coupling, which is left out, splits a partly filled f shell, and may change this gap markedly.", "Coordinates of k are in the reciprocal axes of the conventional cell.", "The remaining notes are on the crystal's structure and ground state.", "The ground state's moments on uranium are the spins alone, without the orbital moments that spin–orbit coupling brings. The real moments on uranium, and their order, may be quite different, or they may vanish.", "r²SCAN+U can choose the wrong magnetic order, or give one to a crystal that really has none."], "caution": "The crystal's structure or ground state is in some doubt; see the notes after the results.", "structure": {"cell": {"a": 14.077, "b": 7.262, "c": 4.798, "beta": 91.45}, "sites": [["Ag", "2a", 0, 0, 0], ["Ag", "4f", 0.25, 0.25, 0.5], ["U", "2d", 0, 0.5, 0.5], ["Br", "4i", 0.1825, 0, 0.1722], ["F", "4i", 0.3775, 0, 0.7319], ["F", "8j", 0.0606, 0.2922, 0.7461]], "relaxed_in": "r²SCAN+U (U = 1 eV on uranium)", "starting_structure": "a calculated one from the Alexandria database"}, "values": {"band_gap_eV": 2.94, "gap_type": "direct", "valence_top_at": "Γ", "conduction_bottom_at": "Γ", "least_direct_gap_eV": 2.94, "band_gap_with_spin_orbit_eV": null, "sizes_of_the_largest_moments_within_atomic_spheres_μB": {"U": 0.86}}, "ground_state": {"method": "r²SCAN+U", "program": "dft", "energy_above_hull_meV_per_atom": 28, "band_gap_eV": 1.98, "band_gap_with_spin_orbit_eV": 1.76, "magnetic_order": "ferromagnetic", "kind_of_order_is_decided_in_this_method": false}, "notes_on_the_results": {"notes": ["Both edges belong to the majority spin.", "The valence bands are as high at the zone-boundary point k = (1, 0, −0.5), to within 0.01 eV.", "HSE06 with spin–orbit coupling isn't set up here for magnets. The change that the coupling makes in r²SCAN+U would leave a gap of 2.71 eV, but what it does to this partly filled shell there needn't hold in HSE06.", "The remaining notes are on the crystal's structure and ground state.", "The magnetic order is undecided, since the lowest states are too close to rank with confidence."]}, "run_times": {"this_property": ["HSE06 single point with band energies, 2 runs (12 atoms, 32 k-points, bands at 3 k-points, spin-polarised): 3.2 to 4.2 min each on 16 vCPUs (Intel Xeon).", "PBEsol+U single point, 2 runs (12 atoms, 12 k-points, spin-polarised): 6 s each on 4 vCPUs (AMD EPYC).", "PBEsol+U search for the lowest filling of the orbitals (12 atoms, 12 k-points, spin-polarised, light settings): 56 s on 4 vCPUs (AMD EPYC).", "Together these used 2.0 vCPU-hours."]}}